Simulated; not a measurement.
{"material": "amorphous SiO₂/largely crystalline HfO₂ with an oxide layer of 75% Th and 25% Sr", "family": "dipole layers between amorphous silica and largely crystalline hafnia", "design": {"dopant": "Sr", "codopant": "Th", "share": 75}, "added_cations_1e14_per_cm2": {"Sr": 1.81, "Th": 5.44}, "method": "Learned potentials made this structure. NEP89 quenched the two films, and PET-MAD relaxed them, and then, with every mass set to 25 u, melted the middle of the stack at 5000 K, held it at 3200 K for 4.5 ps, cooled it to 1400 K in 9 ps and then to 100 K, and relaxed it. r²SCAN at 500 eV (PAW, Γ point, dipole correction) then relaxed it for up to 12 steps, towards 0.12 eV/Å. Atoms tagged 0 stayed where the potentials put them, and those tagged 2 moved as one body. The undoped stacks' and crystalline oxides' values were calculated beforehand in the DFT code, with the same PAW files. A threshold shift is the vacuum step of a blank, which is the same stack with a layer of HfO₂, less this stack's.", "check_against_measurements": "This method missed its check: for six elements, differences between mean shifts were 0.32 V off, where 0.25 was allowed and predicting no change gives 0.44. That supports a large change's direction, and not its size. The other quantities are unchecked. Measured with Sr alone, in other stacks: the most negative of five caps of unknown dose (Kirsch et al., Applied Physics Letters, 2008), whose shifts were 0.25 to 0.6 V in size (Sivasubramani et al., VLSI Symposium 2007). No measured shift was compared for Th.", "limits": "There is no silicon channel, gate metal or fixed charge, and the layer was put at the interface by hand. The potentials have no explicit long-range electrostatics. PET-MAD's energies favour large dipoles more than r²SCAN's do, so it probably exaggerates differences between layers. The slab's free faces can set its gap. The melt's height is fixed by an assumed volume for each oxide, which the added thickness mostly repeats.", "note": "This is one small glass. Its step scatters from glass to glass by 0.6 to 1.2 V, depending on the layer, so only the mean of many is a prediction. A state's shares are as the DFT code divides it among the atoms, and another division would give other shares.", "zero_of_the_shifts": "The blank only adds HfO₂ to HfO₂, which should shift nothing, yet its vacuum step lies 0.26 ± 0.05 V from that of the stack with no layer, for an unknown cause. So the zero of these shifts is unsure by about that much, and those from the blank were mostly more negative than the measured ones.", "threshold_shift_of_all_cells_V": {"mean": -0.555, "standard_error": 0.072, "cells": 128, "mean_from_the_stack_with_no_layer": -0.291}, "r2SCAN": {"vacuum_step_hafnia_less_silica_eV": -1.023, "slab_gap_eV": 4.069, "highest_filled_state_shares": {"Si": 0.05, "O": 0.94, "Hf": 0.0, "Th": 0.01, "Sr": 0.0}, "lowest_empty_state_shares": {"Si": 0.01, "O": 0.45, "Hf": 0.08, "Th": 0.43, "Sr": 0.02}, "threshold_shift_V": -0.485, "largest_force_left_eV_per_angstrom": 0.098, "dopants": {"Sr": {"effective_coordination_number": 3.54, "oxygen_bond_angstrom": 2.44, "share_of_its_oxygens_on_Si": 0.86, "share_of_its_oxygens_on_Hf": 0.14}, "Th": {"effective_coordination_number": 5.68, "oxygen_bond_angstrom": 2.338, "share_of_its_oxygens_on_Si": 0.45, "share_of_its_oxygens_on_Hf": 0.55}}, "Si_O_Si_bridges": 41, "oxygens_on_one_Si": 14, "O_O_bonds": 0}, "structure_from_the_learned_potentials": {"cell_angstrom": [10.5, 10.5, 30.0], "elements": "Si O O O O O O Si O Si O O Si O Si Si O O O O O O O Si O Si Si Si O Si O O Si O Si O O O Si Si O O O O O O Si Si O O O O O O Si Si O O O O O Si Si O O O O Si O Si O Si O Hf Hf O Hf Hf Hf O O Hf Hf O O Hf Hf O Hf O O O O O O O Hf O Hf Hf O O O Hf O O O O O O Hf O O Hf O O O Hf O O O Hf O O O Hf O Hf O O O O O O O Hf Hf O Hf Hf O O O O O Th O O O O Th Th Th O Th Sr O O O O O O O Th Sr O", "tags": "0001010101010001011001101010100111000001011010011110001100101100101111101222212122212212112121222111122122112211111112222221122111212121122121111111111111111111111111", "positions_angstrom": [[4.192, 7.309, 6.434], [10.113, 2.678, 7.11], [5.676, 0.878, 5.312], [4.04, 5.003, 12.507], [7.445, 2.252, 6.818], [4.207, 7.557, 12.933], [2.158, 2.069, 6.589], [5.461, 8.186, 12.13], [2.629, 6.923, 6.207], [0.298, 0.99, 15.021], [1.363, 6.406, 8.535], [2.352, 8.183, 10.52], [7.486, 5.762, 8.768], [6.693, 7.176, 8.655], [5.198, 10.013, 6.131], [9.017, 1.645, 10.654], [8.448, 8.192, 6.568], [7.779, 5.553, 10.34], [8.475, 8.161, 11.148], [10.499, 6.681, 6.167], [5.989, 3.708, 5.444], [2.987, 6.042, 14.73], [0.045, 8.433, 9.588], [3.377, 1.341, 7.384], [6.069, 9.47, 12.968], [1.363, 6.176, 6.907], [4.98, 0.189, 13.385], [5.959, 2.256, 6.194], [5.905, 3.676, 11.222], [1.162, 3.162, 7.27], [6.44, 9.789, 7.152], [9.021, 6.151, 12.584], [1.191, 7.283, 9.879], [9.946, 2.699, 11.361], [8.837, 1.728, 7.415], [5.156, 6.067, 6.075], [8.263, 9.516, 8.971], [6.666, 4.734, 7.814], [5.213, 7.354, 9.272], [0.215, 6.445, 12.536], [4.788, 8.552, 5.528], [3.452, 3.453, 10.516], [4.8, 5.857, 10.007], [4.737, 2.256, 7.294], [7.538, 1.595, 11.351], [1.644, 3.34, 8.826], [6.424, 5.077, 6.22], [6.629, 2.603, 12.231], [5.518, 1.653, 12.962], [3.736, 10.26, 12.453], [10.47, 2.6, 14.841], [8.926, 6.031, 8.085], [8.643, 1.626, 9.022], [3.774, 10.405, 6.8], [4.244, 6.113, 13.735], [7.946, 6.666, 11.496], [4.245, 7.67, 8.032], [7.83, 5.786, 5.72], [5.256, 8.406, 10.52], [1.404, 4.589, 6.584], [9.676, 0.048, 10.917], [9.242, 9.172, 10.147], [8.938, 6.659, 6.574], [8.978, 0.225, 6.802], [1.455, 0.649, 13.884], [2.813, 1.052, 8.882], [0.646, 6.209, 10.983], [2.438, 2.338, 9.843], [1.844, 1.5, 11.07], [4.566, 4.555, 11.012], [6.58, 6.983, 12.274], [8.029, 9.513, 7.36], [9.53, 7.082, 19.123], [9.529, 1.51, 24.261], [4.281, 9.343, 23.16], [0.782, 7.904, 24.685], [6.03, 1.508, 24.262], [2.541, 0.456, 20.602], [9.529, 6.759, 24.26], [4.261, 9.614, 20.991], [2.531, 8.227, 22.868], [7.779, 9.346, 23.163], [2.53, 6.756, 24.257], [9.394, 6.451, 15.26], [0.776, 5.464, 24.627], [0.78, 4.093, 23.159], [9.581, 5.653, 20.619], [7.775, 5.466, 24.634], [4.262, 8.308, 19.327], [2.566, 7.042, 19.052], [7.781, 2.658, 24.687], [5.882, 7.092, 18.93], [6.03, 2.979, 22.872], [6.247, 4.517, 18.971], [7.781, 7.908, 24.688], [4.279, 7.905, 24.686], [7.778, 4.096, 23.162], [4.321, 4.32, 20.859], [7.737, 8.314, 19.263], [6.01, 0.552, 20.479], [9.399, 4.522, 18.892], [2.53, 2.976, 22.867], [4.278, 2.655, 24.686], [9.546, 6.154, 17.225], [7.775, 0.217, 24.636], [9.518, 0.257, 22.676], [7.778, 9.641, 20.953], [5.572, 5.968, 14.667], [0.782, 2.655, 24.685], [2.525, 0.252, 22.675], [2.464, 5.608, 20.586], [0.729, 4.409, 21.068], [7.707, 6.892, 20.728], [4.394, 3.269, 18.984], [2.504, 9.71, 18.961], [4.258, 6.864, 20.834], [3.227, 1.899, 17.899], [0.78, 9.343, 23.159], [9.528, 8.231, 22.872], [6.025, 0.256, 22.676], [0.776, 0.214, 24.629], [4.28, 4.094, 23.159], [2.526, 5.502, 22.674], [0.943, 1.572, 20.118], [8.025, 4.656, 16.559], [6.03, 6.756, 24.261], [6.024, 5.505, 22.674], [5.989, 5.781, 20.593], [0.772, 9.641, 21.0], [4.152, 1.648, 20.46], [4.28, 0.214, 24.631], [0.694, 7.515, 17.297], [6.031, 8.229, 22.872], [9.523, 9.554, 19.034], [9.517, 5.506, 22.675], [7.806, 3.102, 19.38], [9.532, 0.487, 20.437], [9.529, 2.98, 22.872], [2.53, 1.507, 24.259], [0.738, 8.278, 19.296], [4.279, 5.463, 24.63], [0.614, 4.75, 16.83], [7.822, 4.335, 21.037], [7.798, 1.642, 20.798], [7.437, 3.437, 13.344], [2.483, 6.097, 16.867], [0.439, 8.001, 12.925], [1.118, 0.923, 16.494], [0.616, 5.183, 13.43], [3.928, 8.331, 17.194], [3.231, 0.002, 16.706], [0.783, 2.807, 18.148], [1.693, 9.858, 11.942], [2.41, 4.269, 19.01], [6.17, 5.869, 16.847], [1.55, 3.098, 12.806], [5.998, 9.625, 19.037], [9.297, 1.845, 18.761], [0.804, 6.902, 20.789], [6.101, 2.011, 18.918], [7.844, 7.445, 17.294], [9.559, 0.025, 14.919], [4.579, 0.191, 14.955], [9.083, 4.354, 14.445], [8.707, 8.543, 14.262], [4.299, 4.656, 17.306]]}, "structure_after_r2SCAN": {"cell_angstrom": [10.5, 10.5, 30.0], "elements": "Si O O O O O O Si O Si O O Si O Si Si O O O O O O O Si O Si Si Si O Si O O Si O Si O O O Si Si O O O O O O Si Si O O O O O O Si Si O O O O O Si Si O O O O Si O Si O Si O Hf Hf O Hf Hf Hf O O Hf Hf O O Hf Hf O Hf O O O O O O O Hf O Hf Hf O O O Hf O O O O O O Hf O O Hf O O O Hf O O O Hf O O O Hf O Hf O O O O O O O Hf Hf O Hf Hf O O O O O Th O O O O Th Th Th O Th Sr O O O O O O O Th Sr O", "tags": "0001010101010001011001101010100111000001011010011110001100101100101111101222212122212212112121222111122122112211111112222221122111212121122121111111111111111111111111", "positions_angstrom": [[4.192, 7.309, 6.434], [10.113, 2.678, 7.11], [5.676, 0.878, 5.312], [3.871, 5.024, 12.376], [7.445, 2.252, 6.818], [4.118, 7.614, 12.779], [2.158, 2.069, 6.589], [5.422, 8.23, 12.062], [2.629, 6.923, 6.207], [0.108, 0.839, 14.919], [1.363, 6.406, 8.535], [2.356, 8.127, 10.538], [7.486, 5.762, 8.768], [6.693, 7.176, 8.655], [5.198, 10.013, 6.131], [8.956, 1.646, 10.668], [8.448, 8.192, 6.568], [7.734, 5.534, 10.334], [8.459, 8.146, 11.123], [10.499, 6.681, 6.167], [5.989, 3.708, 5.444], [2.794, 6.164, 14.508], [0.073, 8.472, 9.65], [3.377, 1.341, 7.384], [5.992, 9.506, 12.925], [1.363, 6.176, 6.907], [4.867, 0.212, 13.299], [5.959, 2.256, 6.194], [5.851, 3.706, 11.157], [1.162, 3.162, 7.27], [6.44, 9.789, 7.152], [8.979, 6.097, 12.509], [1.18, 7.262, 9.888], [9.84, 2.712, 11.421], [8.837, 1.728, 7.415], [5.156, 6.067, 6.075], [8.263, 9.516, 8.971], [6.666, 4.734, 7.814], [5.213, 7.354, 9.272], [0.149, 6.407, 12.507], [4.788, 8.552, 5.528], [3.427, 3.407, 10.488], [4.767, 5.867, 9.967], [4.737, 2.256, 7.294], [7.44, 1.583, 11.284], [1.644, 3.34, 8.826], [6.424, 5.077, 6.22], [6.526, 2.595, 12.153], [5.376, 1.678, 12.859], [3.649, 10.275, 12.341], [10.49, 2.471, 14.726], [8.926, 6.031, 8.085], [8.643, 1.626, 9.022], [3.774, 10.405, 6.8], [4.069, 6.168, 13.552], [7.906, 6.666, 11.468], [4.245, 7.67, 8.032], [7.83, 5.786, 5.72], [5.262, 8.457, 10.459], [1.404, 4.589, 6.584], [9.624, 0.059, 10.934], [9.226, 9.181, 10.158], [8.938, 6.659, 6.574], [8.978, 0.225, 6.802], [1.504, 0.35, 14.128], [2.813, 1.052, 8.882], [0.602, 6.176, 10.956], [2.394, 2.308, 9.845], [1.746, 1.486, 11.056], [4.504, 4.554, 10.937], [6.546, 7.035, 12.24], [8.029, 9.513, 7.36], [9.104, 7.031, 18.869], [9.095, 1.426, 23.948], [3.848, 9.26, 22.847], [0.349, 7.821, 24.371], [5.596, 1.425, 23.948], [2.114, 0.359, 20.297], [9.095, 6.676, 23.947], [3.835, 9.536, 20.688], [2.097, 8.143, 22.554], [7.345, 9.263, 22.85], [2.097, 6.672, 23.944], [9.097, 6.385, 15.045], [0.343, 5.38, 24.313], [0.346, 4.009, 22.845], [9.159, 5.579, 20.327], [7.341, 5.382, 24.32], [3.842, 8.218, 19.028], [2.143, 6.95, 18.762], [7.347, 2.575, 24.374], [5.474, 7.009, 18.623], [5.597, 2.895, 22.559], [5.826, 4.428, 18.648], [7.348, 7.824, 24.374], [3.846, 7.821, 24.373], [7.345, 4.012, 22.848], [3.896, 4.234, 20.542], [7.308, 8.241, 18.98], [5.57, 0.475, 20.16], [8.999, 4.45, 18.624], [2.096, 2.893, 22.553], [3.844, 2.572, 24.372], [9.149, 6.082, 17.008], [7.342, 0.133, 24.323], [9.084, 0.173, 22.363], [7.336, 9.559, 20.638], [5.399, 5.957, 14.429], [0.349, 2.571, 24.372], [2.092, 0.168, 22.362], [2.039, 5.514, 20.279], [0.308, 4.321, 20.758], [7.272, 6.808, 20.434], [3.953, 3.186, 18.636], [2.103, 9.611, 18.666], [3.841, 6.788, 20.533], [2.812, 1.848, 17.523], [0.347, 9.259, 22.846], [9.095, 8.147, 22.559], [5.592, 0.172, 22.362], [0.343, 0.13, 24.315], [3.846, 4.01, 22.846], [2.093, 5.418, 22.361], [0.516, 1.477, 19.817], [7.729, 4.56, 16.314], [5.597, 6.673, 23.947], [5.59, 5.422, 22.361], [5.562, 5.689, 20.284], [0.342, 9.557, 20.695], [3.7, 1.565, 20.108], [3.847, 0.13, 24.318], [0.28, 7.466, 17.034], [5.597, 8.146, 22.559], [9.09, 9.483, 18.729], [9.084, 5.422, 22.362], [7.379, 3.015, 19.077], [9.105, 0.415, 20.118], [9.096, 2.897, 22.559], [2.096, 1.423, 23.945], [0.327, 8.216, 19.014], [3.846, 5.379, 24.317], [0.189, 4.684, 16.52], [7.381, 4.25, 20.728], [7.361, 1.556, 20.49], [7.307, 3.4, 13.291], [2.067, 6.078, 16.581], [0.406, 7.953, 12.894], [0.601, 0.682, 16.495], [0.554, 5.139, 13.396], [3.485, 8.2, 16.879], [2.827, -0.12, 16.364], [0.37, 2.725, 17.866], [1.606, 9.775, 11.924], [1.999, 4.193, 18.688], [5.827, 5.748, 16.592], [1.552, 3.103, 12.779], [5.554, 9.55, 18.724], [8.87, 1.775, 18.463], [0.39, 6.818, 20.493], [5.675, 1.932, 18.616], [7.462, 7.402, 16.977], [9.349, 0.011, 14.476], [4.454, 0.178, 14.854], [9.017, 4.256, 14.328], [8.31, 8.5, 14.301], [3.885, 4.626, 16.966]]}, "run_times": ["melt and quench of 2 cells with the learned potential PET-MAD, 64 runs (166 atoms): 2,112 to 5,669 s each on 4 vCPUs (AMD EPYC, Intel Xeon).", "r²SCAN relaxation, 128 runs (166 atoms): 172 to 1,540 s each on 16 vCPUs (AMD EPYC, Intel Xeon).", "HSE06 single point, 4 runs (166 atoms): 456 to 964 s each on 16 vCPUs (AMD EPYC, Intel Xeon)."]}